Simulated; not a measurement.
{"property": "binding energies and charge levels of a defect pair", "host": "4H-SiC", "formula": "SiC", "space_group": "P6_3mc", "defect": "P on a site of C next to an interstitial C", "symbol": "P_C–C_i", "method": "The defects' values and the gaps are calculated by DFT, and not measured. The main ones are the hybrid HSE06's, with r²SCAN's beside them where those were obtained. The program is the DFT code, a plane-wave PAW code, at 420 eV, with one mean-value k-point in each supercell. In every functional the cell is held at r²SCAN's lattice, and the host's sites and the distances between them are r²SCAN's. At each charge r²SCAN relaxed many starts in the small cell (sites, bonds made or broken, spins and random moves), and the best of those in the main cell. HSE06 then relaxed the best few at the charges that might be stable, with further starts where a carrier might settle on one atom. In the main cell the lowest states' energies add r²SCAN's change from that k-point to a 2×2×2 mesh. Charged cells have Kumagai and Oba's correction (Phys. Rev. B 89, 195205), by our own code, with the static permittivity. Band edges are the perfect crystal's in the same functional, a hybrid's from a coarse mesh plus r²SCAN's change to a fine one, and they aren't shifted to the measured gap. As a check of the size, r²SCAN's lowest structures were relaxed again in the large cell. There is no spin–orbit coupling, dispersion term or vibrational energy. Each run's spin is collinear and fixed. Open shells with no net spin were tried only on dangling bonds in a covalent crystal, or where some moments had turned over by themselves. Holes on separate anions were mostly tried only with parallel spins, so their net spin is undecided.", "known_error": "Against 60 measured levels of pairs, most of them in Si and none a deep one in an oxide, this method's HSE06 missed by 0.09 eV on average and by at most 0.42, so close levels or spins may be in the wrong order, and 14 of the 60 came out metastable or at or beyond a band's edge. Against 18 measured binding energies HSE06 missed by 0.21 eV on average and by at most 0.74, nearly always binding too strongly. Other functionals' values weren't checked against measurements. Levels in wide-gap oxides and nitrides are probably less sure, since they move with the share of exact exchange. The large cell moved about 95% of r²SCAN's levels and bindings by 0.09 eV or less, though it tends to move a layered host's further. Searching 61 defects again, with three times the random moves, found a lower state in HSE06 for 5 of them, by 0.2 to 0.5 eV, and at 7 of 183 stable charges.", "definitions": "The two parts are nearest neighbours of their kinds of site, and an interstitial lies beside its partner or on an atom beside it. A binding energy is the separate parts' energy less the pair's, so it's positive where they attract. At a fixed charge the parts share it in the cheapest way that their counted states allow, which may leave a hole (h⁺) or an electron (e⁻) to the crystal. At a given Fermi level each has its own stable charge, and electrons come and go at that level. A neutral defect is the lowest of its neutral state and its charged ones with their carriers given to the crystal, at the band's edge or self-trapped. Each charge has the lowest sites, shape and spin that were found for it, so a level may join states on unlike sites. Levels are thermodynamic. Stable charges, structures and unlabelled values are HSE06's. A level at or just beyond an edge is of a localised state, and may lie inside the real gap, above all where HSE06's is too narrow. Another functional's values are for the same charges, from its own valence band, and may lie outside its own gap. They're left out where no such state was obtained in it, or its lowest isn't counted. A state isn't counted if a carrier has over 30% of its weight spread on the far half of the atoms, so shallow, hydrogen-like levels are missing, and such a donor or acceptor shows as charged across the gap. Nor is one in which the host breaks down at an extreme charge, by joining its anions with more holes than the parts bring or by further atoms leaving their sites, though most that have a milder charge's shape do count, as do most pairs with v_O at +2. Such states weren't searched in full. A state's energy is its cell's less the perfect cell's, with its electrons exchanged at the valence band's top and no reservoir for its atoms. Its nearest atoms are in Å from its middle. An atom's moment is the spin in its share of the cell, which can be a neighbour's dangling bond's. A small v is a vacancy.", "notes_with_values_in_HSE06_unless_they_name_another_method": ["Some of these results are doubtful; see the notes after them."], "band_gap_eV": {"HSE06": 3.14, "r2SCAN": 2.6}, "binding_energies": {"at_fixed_charge": [{"reaction": "P_C(+1) + C_i(+2) → P_C–C_i(+3)", "binding_eV": {"HSE06": -0.78, "r2SCAN": -0.96, "r2SCAN_in_the_large_cell": -0.98}}, {"reaction": "P_C(+1) + C_i(+1) → P_C–C_i(+2)", "binding_eV": {"HSE06": -0.3, "r2SCAN": -0.33, "r2SCAN_in_the_large_cell": -0.29}}, {"reaction": "P_C(+1) + C_i(0) → P_C–C_i(+1)", "binding_eV": {"HSE06": 0.1, "r2SCAN": -0.04, "r2SCAN_in_the_large_cell": -0.05}}, {"reaction": "P_C(+1) + C_i(-1) → P_C–C_i(0)", "binding_eV": {"HSE06": 0.54, "r2SCAN": 0.51, "r2SCAN_in_the_large_cell": 0.55}}, {"reaction": "P_C(+1) + C_i(-2) → P_C–C_i(-1)", "binding_eV": {"HSE06": 1.01, "r2SCAN": 1.0, "r2SCAN_in_the_large_cell": 0.91}}], "by_fermi_level_in_HSE06": [{"fermi_level": "the valence band's top", "reaction": "P_C(+1) + C_i(+2) → P_C–C_i(+3)", "binding_eV": {"HSE06": -0.78}}, {"fermi_level": "mid-gap", "reaction": "P_C(+1) + C_i(0) → P_C–C_i(+1)", "binding_eV": {"HSE06": 0.1}}, {"fermi_level": "the conduction band's bottom", "reaction": "P_C(+1) + C_i(-2) → P_C–C_i(-1)", "binding_eV": {"HSE06": 1.01}}], "between_neutral_defects_in_HSE06": {"binding_eV": {"HSE06": 1.15}, "with_their_carriers_in_the_crystal": ["P_C(+1)"]}}, "stable_charges_in_HSE06": [3, 2, 1, 0, -1], "charge_transition_levels": [{"transition": "(+3/+2)", "above_valence_band_eV": {"HSE06": 0.52, "r2SCAN": 0.0, "r2SCAN_in_the_large_cell": -0.06}, "below_conduction_band_in_HSE06_eV": 2.62}, {"transition": "(+2/+1)", "above_valence_band_eV": {"HSE06": 1.17, "r2SCAN": 0.86, "r2SCAN_in_the_large_cell": 0.87}, "below_conduction_band_in_HSE06_eV": 1.97}, {"transition": "(+1/0)", "above_valence_band_eV": {"HSE06": 2.09, "r2SCAN": 1.63, "r2SCAN_in_the_large_cell": 1.63}, "below_conduction_band_in_HSE06_eV": 1.05}, {"transition": "(0/-1)", "above_valence_band_eV": {"HSE06": 2.31, "r2SCAN": 1.92, "r2SCAN_in_the_large_cell": 1.91}, "below_conduction_band_in_HSE06_eV": 0.83}], "parts_alone": {"P_C": {"stable_charges_in_HSE06": [1], "charge_transition_levels": []}, "C_i": {"stable_charges_in_HSE06": [2, 1, 0, -1, -2], "charge_transition_levels": [{"transition": "(+2/+1)", "above_valence_band_eV": {"HSE06": 0.99, "r2SCAN": 0.63, "r2SCAN_in_the_large_cell": 0.63}, "below_conduction_band_in_HSE06_eV": 2.15}, {"transition": "(+1/0)", "above_valence_band_eV": {"HSE06": 1.56, "r2SCAN": 1.15, "r2SCAN_in_the_large_cell": 1.11}, "below_conduction_band_in_HSE06_eV": 1.58}, {"transition": "(0/-1)", "above_valence_band_eV": {"HSE06": 2.54, "r2SCAN": 2.18, "r2SCAN_in_the_large_cell": 2.23}, "below_conduction_band_in_HSE06_eV": 0.6}, {"transition": "(-1/-2)", "above_valence_band_eV": {"HSE06": 2.78, "r2SCAN": 2.41, "r2SCAN_in_the_large_cell": 2.27}, "below_conduction_band_in_HSE06_eV": 0.36}]}}, "states": [{"method": "HSE06, with r²SCAN's change to the finer mesh in its energy", "charge": 5, "stable_for_fermi_levels_eV": null, "net_spin_μB": 0, "structure": "One P lies between the sites, with 4 C at 1.75 to 1.76 Å and 6 Si at 2.40 to 2.42 Å.", "energy_eV": {"HSE06": -750.561}, "of_which_Kumagai_Oba_correction_eV": 4.664}, {"method": "HSE06, with r²SCAN's change to the finer mesh in its energy", "charge": 4, "stable_for_fermi_levels_eV": null, "net_spin_μB": 1, "structure": "One P lies between the sites, with 3 C at 1.75 Å and 6 Si at 2.36 to 2.41 Å. Its largest moments, in μB, are 0.30 on P.", "energy_eV": {"HSE06": -750.402}, "of_which_Kumagai_Oba_correction_eV": 3.093}, {"method": "HSE06, with r²SCAN's change to the finer mesh in its energy", "charge": 3, "stable_for_fermi_levels_eV": [0.0, 0.52], "net_spin_μB": 0, "structure": "One P lies between the sites, with 3 C at 1.80 to 1.81 Å and 6 Si at 2.34 to 2.37 Å.", "energy_eV": {"HSE06": -751.13}, "of_which_Kumagai_Oba_correction_eV": 1.85, "nearest_atoms": ["P 0.00 0.00 0.00", "C 0.00 -1.71 0.57", "C -1.48 0.86 0.57", "C 1.48 0.86 0.57", "Si 0.00 -1.82 -1.48", "Si 1.58 0.92 -1.47", "Si -1.58 0.92 -1.47", "Si 1.70 -0.98 1.33", "Si -1.70 -0.98 1.33", "Si 0.00 1.97 1.33"], "next_state_found": {"method": "HSE06", "higher_by_eV": {"HSE06": 0.31}, "net_spin_μB": 0, "structure": "One Si lies between the sites, with 4 C at 1.73 to 2.00 Å and 2 Si at 2.41 to 2.42 Å. One C lies 0.80 Å from a 4-fold site of Si, with 1 C at 1.39 Å, 1 Si at 1.73 Å and 1 P at 1.77 Å. One P lies on a 4-fold site of C, with 1 C at 1.77 Å and 3 Si at 2.17 to 2.26 Å."}}, {"method": "HSE06, with r²SCAN's change to the finer mesh in its energy", "charge": 2, "stable_for_fermi_levels_eV": [0.52, 1.17], "net_spin_μB": 1, "structure": "One C lies between the sites, with 1 C at 1.41 Å, 2 Si at 1.80 to 1.99 Å and 1 P at 1.88 Å. One P lies on a 4-fold site of C, with 1 C at 1.88 Å and 4 Si at 2.17 to 2.33 Å. Those two atoms are 1.88 Å apart. Of the host's other atoms, these have drawn apart: Si–C from 1.88 to 2.76 Å. Its largest moments, in μB, are 0.57 on C.", "energy_eV": {"HSE06": -750.614}, "of_which_Kumagai_Oba_correction_eV": 0.895, "nearest_atoms": ["C -0.36 -0.21 0.84", "P 0.36 0.21 -0.84", "C -1.52 -0.88 1.29", "Si 0.77 0.44 2.08", "Si -1.63 -0.94 -0.51", "Si 2.24 -0.76 -0.34", "Si 0.46 2.32 -0.34", "Si 0.38 0.22 -3.17"], "next_state_found": {"method": "HSE06, with r²SCAN's change to the finer mesh in its energy", "higher_by_eV": {"HSE06": 0.12}, "net_spin_μB": 1, "structure": "One Si lies between the sites, with 4 C at 1.71 to 2.07 Å and 2 Si at 2.45 Å. One P lies on a 4-fold site of C, with 1 C at 1.74 Å and 3 Si at 2.15 to 2.25 Å. One C lies 0.84 Å from a 4-fold site of Si, with 1 C at 1.45 Å, 1 Si at 1.71 Å and 1 P at 1.74 Å. Its largest moments, in μB, are 0.53 on C."}}, {"method": "HSE06, with r²SCAN's change to the finer mesh in its energy", "charge": 1, "stable_for_fermi_levels_eV": [1.17, 2.09], "net_spin_μB": 0, "structure": "One C lies between the sites, with 1 C at 1.49 Å, 2 Si at 1.80 to 1.89 Å and 1 P at 1.84 Å. One P lies on a 4-fold site of C, with 1 C at 1.84 Å and 4 Si at 2.14 to 2.31 Å. Those two atoms are 1.84 Å apart. Of the host's other atoms, these have drawn apart: Si–C from 1.88 to 2.66 Å.", "energy_eV": {"HSE06": -749.445}, "of_which_Kumagai_Oba_correction_eV": 0.282, "nearest_atoms": ["C -0.47 -0.06 0.79", "P 0.47 0.06 -0.79", "C -1.44 -1.03 1.38", "Si 0.77 0.30 2.05", "Si -1.53 -1.04 -0.42", "Si 2.32 -0.91 -0.32", "Si 0.55 2.16 -0.29", "Si 0.45 0.08 -3.08", "C 0.62 2.10 1.56", "Si -2.72 0.08 2.12"], "next_state_found": {"method": "HSE06, with r²SCAN's change to the finer mesh in its energy", "higher_by_eV": {"HSE06": 0.2}, "net_spin_μB": 0, "structure": "One P lies 0.31 Å from a 4-fold site of C, with 1 C at 1.84 Å and 4 Si at 2.14 to 2.31 Å. One C lies between the sites, with 1 C at 1.48 Å, 2 Si at 1.81 to 1.92 Å and 1 P at 1.84 Å. Those two atoms are 1.84 Å apart. Of the host's other atoms, these have drawn apart: C–Si from 1.88 to 2.64 Å."}}, {"method": "HSE06, with r²SCAN's change to the finer mesh in its energy", "charge": 0, "stable_for_fermi_levels_eV": [2.09, 2.31], "net_spin_μB": 1, "structure": "One P lies on a 4-fold site of C, with 4 Si at 2.13 to 2.16 Å and 1 C at 2.74 Å. One C lies between the sites, with 1 C at 1.42 Å and 3 Si at 1.72 to 2.10 Å. Those two atoms are 2.74 Å apart. Of the host's other atoms, these have drawn apart: Si–C from 1.89 to 2.83 Å. Its largest moments, in μB, are 0.51 on C.", "energy_eV": {"HSE06": -747.356}, "of_which_Kumagai_Oba_correction_eV": 0, "nearest_atoms": ["P -0.19 -1.08 0.82", "C 0.19 1.08 -0.82", "C -0.55 0.50 -1.88", "Si 1.74 1.83 -0.89", "Si -0.10 1.03 1.18", "Si -1.84 1.58 -1.05", "Si -1.93 -2.08 1.56", "Si 1.57 -2.05 1.55", "Si -0.29 -1.21 -1.34", "C 1.64 1.77 0.99"], "next_state_found": {"method": "HSE06", "higher_by_eV": {"HSE06": 0.31}, "net_spin_μB": 1, "structure": "One C lies between the sites, with 1 C at 1.48 Å, 2 Si at 1.72 to 2.10 Å and 1 P at 1.82 Å. One P lies on a 4-fold site of C, with 1 C at 1.82 Å and 4 Si at 2.13 to 2.21 Å. Those two atoms are 1.82 Å apart. Of the host's other atoms, these have drawn apart: Si–C from 1.89 to 2.78 Å. Its largest moments, in μB, are 0.23 on Si and 0.16 on C."}}, {"method": "HSE06, with r²SCAN's change to the finer mesh in its energy", "charge": -1, "stable_for_fermi_levels_eV": [2.31, 3.14], "net_spin_μB": 0, "structure": "One P lies on a 4-fold site of C, with 4 Si at 2.12 to 2.17 Å. One C lies between the sites, with 1 C at 1.47 Å and 3 Si at 1.70 to 1.93 Å. Those two atoms are 2.81 Å apart. Of the host's other atoms, these have drawn apart: Si–C from 1.89 to 2.81 Å.", "energy_eV": {"HSE06": -745.048}, "of_which_Kumagai_Oba_correction_eV": 0.04, "nearest_atoms": ["P -0.16 -1.13 0.81", "C 0.16 1.13 -0.81", "C -0.51 0.44 -1.91", "Si 1.72 1.80 -0.90", "Si -0.06 0.99 1.09", "Si -1.70 1.57 -1.04", "Si -1.89 -2.12 1.56", "Si 1.60 -2.09 1.55", "Si -0.24 -1.24 -1.35", "C 1.68 1.75 0.99", "C -1.81 1.62 0.86"], "next_state_found": {"method": "HSE06", "higher_by_eV": {"HSE06": 0.38}, "net_spin_μB": 0, "structure": "One P lies between the sites, with 2 C at 1.75 to 2.23 Å and 5 Si at 1.99 to 2.58 Å. Of the host's other atoms, these have drawn apart: C–Si from 1.88 to 3.17 Å."}}, {"method": "HSE06, with r²SCAN's change to the finer mesh in its energy", "charge": -2, "stable_for_fermi_levels_eV": null, "net_spin_μB": 1, "structure": "One P lies between the sites, with 2 C at 1.76 to 2.19 Å and 5 Si at 2.02 to 2.58 Å. Of the host's other atoms, these have drawn together: Si–Si from 3.08 to 2.56 Å. Of the host's other atoms, these have drawn apart: Si–C from 1.88 to 3.24 Å. Its largest moments, in μB, are 0.20 on Si.", "energy_eV": {"HSE06": -741.074}, "of_which_Kumagai_Oba_correction_eV": 0.377}], "search": {"charges_tried": [-3, -2, -1, 0, 1, 2, 3, 4, 5], "r2SCAN_relaxations_in_the_small_cell": 535, "r2SCAN_relaxations_in_the_main_cell": 56, "HSE06_relaxations": 28}, "host_crystal": {"lattice": "relaxed in r²SCAN", "primitive_cell_Å": ["3.0775 0.0000 0.0000", "-1.5388 2.6652 0.0000", "0.0000 0.0000 10.0765"], "atoms_Å": ["Si 0.0000 0.0000 10.0762", "Si 0.0000 0.0000 5.0380", "Si 0.0000 1.7768 2.5194", "Si 1.5388 0.8884 7.5577", "C 0.0000 0.0000 1.8885", "C 0.0000 0.0000 6.9268", "C 0.0000 1.7768 4.4143", "C 1.5388 0.8884 9.4526"], "static_permittivity_in_r2SCAN_xx_yy_zz": [9.7, 9.7, 10.4], "supercells": {"small": {"atoms": 96, "nearest_image_Å": 10.7}, "main": {"atoms": 160, "nearest_image_Å": 12.3, "matrix": [[0, 4, 0], [2, -1, -1], [-5, -2, 0]], "k_point": [0.188, 0.145, 0.25]}, "large": {"atoms": 320, "nearest_image_Å": 15.9}}}, "notes_on_the_results": {"notes_with_values_in_HSE06_unless_they_name_another_method": ["P_C–C_i(+3) is simply an interstitial P, since the C has taken the site back, so its binding is the gain from that exchange.", "P_C–C_i(0) was, in r²SCAN, 0.28 eV lower with its parts further apart, which isn't counted.", "P_C–C_i(0) was, in HSE06, 0.29 eV lower with its parts further apart, which isn't counted.", "C_i(0) has another spin within 0.1 eV, so its spin is undecided."]}, "run_times": ["search of many r²SCAN relaxations, four at a time, in the small cell, 14 runs (96 to 97 atoms): 431 to 1,683 s each on 16 vCPUs (AMD EPYC).", "r²SCAN relaxation, in the main cell, 57 runs: 28 to 162 s each on 8 vCPUs (AMD EPYC, Intel Xeon).", "HSE06 band edges, in the primitive cell (8 atoms): 8 s on 32 vCPUs (AMD EPYC).", "r²SCAN band edges, in the primitive cell, 2 runs (8 atoms): 6 to 10 s each on 32 vCPUs (AMD EPYC).", "HSE06 relaxation, in the main cell, 29 runs: 5 to 14 s each on one H100.", "r²SCAN single point, in the main cell on 2×2×2 k-points, 26 runs: 24 to 85 s each on 16 vCPUs (AMD EPYC).", "r²SCAN single point, in the main cell, 11 runs: 17 to 60 s each on 8 vCPUs (AMD EPYC).", "r²SCAN relaxation, in the large cell: 31 s on 32 vCPUs (AMD EPYC).", "r²SCAN relaxation, in the large cell, 5 runs: 5 to 8 s each on one H100."]}